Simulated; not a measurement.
{"formula": "Y4Mg5Zr", "space_group": "P4/mmm", "property": "orbital make-up of the electronic states", "method": {"name": "r²SCAN, with Löwdin's projections of the states", "program": "our DFT code", "known_error": "In our tests on 61 crystals, our DFT code and VASP agreed within 0.05 eV on a centre and 1 point on a share nine times in ten, but another choice of orbitals often changes a share by 10 to 60% of itself, and typically moves a centre by 0.1 eV, or by 0.3 for an early metal's d and 0.7 for a metal's p."}, "notes": ["Our DFT code projects the states on free atoms' orbitals, made orthogonal by Löwdin's method, and our own script averages over energy, so counts and shares are approximate.", "A shell's centre is the mean energy of the middle 80% of its filled states, over all its element's atoms, and its marks are the means around their 10% and 90% points. Its count includes its share of the bonds, so a formally empty shell has one too.", "Energies are from the Fermi level, and states are counted down to −17 eV. A shell may have gaps between its marks, so its centre is a mean and needn't be a level. Weight in a distant band can pull a mark far out, and the centre too.", "Densities of states are of both spins, and are converged to about 5%, except beside narrow peaks and in dips. Those at the Fermi level are averaged over about 0.1 eV, so beside a steep edge they take in its tail.", "The rest of the states lies in shells that aren't named, such as most elements' outer s, or in no orbital, as between the atoms. Most metals' empty p shells aren't projected on, so their neighbours' counts and shares take in part of that weight.", "The d shell of Y is wide enough to take in part of the neighbours' states, so its weight in the filled states and at the Fermi level can be too high.", "The remaining notes are on the crystal's structure and ground state.", "r²SCAN can give a metal moments that are too large, or that the real one lacks, and can choose the wrong order."], "caution": "The crystal's structure or ground state is in some doubt; see the notes after the results.", "structure": {"cell": {"a": 3.758, "c": 18.806}, "sites": [["Y", "2g", 0, 0, 0.1042], ["Y", "2g", 0, 0, 0.3123], ["Mg", "1c", 0.5, 0.5, 0], ["Mg", "2h", 0.5, 0.5, 0.2079], ["Mg", "2h", 0.5, 0.5, 0.4134], ["Zr", "1b", 0, 0, 0.5]], "relaxed_in": "r²SCAN", "starting_structure": "a calculated one from the Alexandria database"}, "values": {"filled_shells": {"Y 4d": {"electrons_per_atom": 2.5, "centre_eV": -1.1, "lower_mark_eV": -2.8, "upper_mark_eV": -0.2}, "Zr 4d": {"electrons_per_atom": 3.4, "centre_eV": -1.19, "lower_mark_eV": -2.8, "upper_mark_eV": -0.3}}, "states_at_the_fermi_level_per_eV_per_atom": 0.84, "mean_states_per_eV_per_atom_in_ranges_from_the_fermi_level": {"−1.5 to 0 eV": 0.88, "−0.3 to 0 eV": 1.05, "0 to 0.3 eV": 0.79, "0 to 1.5 eV": 0.81}, "shares_at_the_fermi_level_percent": {"Y 4d": 63, "Zr 4d": 10, "the rest": 26}, "states_at_the_fermi_level_per_eV_per_atom_of_its_element": {"Y 4d": 1.33, "Zr 4d": 0.88}}, "ground_state": {"method": "r²SCAN", "program": "our DFT code", "energy_above_hull_meV_per_atom": 39, "magnetic_order": "ferrimagnetic", "kind_of_order_is_decided_in_this_method": false}, "notes_on_the_results": {"notes": ["Within 1.5 eV of the Fermi level the density of states, per eV and atom and averaged over about 0.1 eV, is highest (1.16) at +1.25 eV. Within 1.5 eV of the Fermi level it is lowest (0.52) at the lower end of that range.", "The remaining notes are on the crystal's structure and ground state.", "The magnetic order is undecided, since the lowest states are too close to rank with confidence.", "In its magnetic order, a distortion strains the crystal by up to 0.2%, which is averaged out in the structure that is given."]}, "run_times": {"this_property": ["Our DFT code, r²SCAN single point with density of states (20 atoms, 250 k-points, 1,458-point k-mesh for the density of states, spin-polarised): 13 min on 16 vCPUs (AMD EPYC)."]}}